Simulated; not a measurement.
{"formula": "MnWO4", "space_group": "P2/c", "property": "the elastic constants, and the bulk, shear and Young's moduli", "method": {"name": "small strains, starting from the crystal as relaxed in r²SCAN", "program": "VASP 6.6.1", "run_in": "r²SCAN", "as_run": ["VASP strained the relaxed crystal, in r²SCAN."], "in_general": "The cell is strained slightly along each independent direction, its atoms are relaxed, and the elastic constants are read from the stresses, in the ground state's own method and magnetic order. The moduli are Hill's means for a dense polycrystal at 0 K. They say how a perfect crystal gives at first, and nothing of when it yields or breaks. Our DFT code, VASP or ABINIT gives the forces and stresses, and our own scripts fit the constants to them. Outside our DFT code they also relax the atoms, and they correct VASP's stress for its cutoff."}, "notes": ["VASP strained the relaxed crystal, in r²SCAN."], "values": {"bulk_modulus_in_GPa": 139, "shear_modulus_in_GPa": 58, "Young's_modulus_in_GPa": 152}, "structure": {"cell": {"a": 4.776, "b": 5.747, "c": 4.984, "beta": 91.07}, "sites": [["Mn", "2e", 0, 0.1795, 0.25], ["W", "2f", 0.5, 0.6796, 0.25], ["O", "4g", 0.2457, 0.1253, 0.6024], ["O", "4g", 0.287, 0.3954, 0.0593]], "relaxed_in": "r²SCAN", "starting_structure": "a measured one from the Crystallography Open Database"}, "notes_on_the_results": {"notes": ["Elastic constants in GPa (atoms relaxed under strains of about 1%, x along a and y in the plane of a and b): C₁₁ = 202, C₁₂ = 93.6, C₁₃ = 107, C₂₂ = 191, C₂₃ = 98.0, C₃₃ = 278, C₄₄ = 67.6, C₅₅ = 73.6, C₆₆ = 38.8, C₁₅ = 7.1, C₂₅ = −8.2, C₃₅ = 17.1, C₄₆ = −14.5.", "A polycrystal, by Hill's mean: bulk modulus 139 GPa, shear modulus 57.6 GPa, Young's modulus 152 GPa, Poisson's ratio 0.32."]}, "run_times": {"this_calculation": ["The learned potential PET-OMat, finite-difference Hessian to precondition DFT's relaxation, 9 runs (24 atoms): 10 to 12 s each on 4 vCPUs (AMD EPYC), summing to 97 s.", "VASP, r²SCAN relaxation in a fixed cell for the elastic constants, 9 runs (24 atoms, 72 k-points, spin-polarised): from 12 min (2 steps) to 70 min (6 steps) on 32 vCPUs, summing to 5.2 h.", "Together these used 166 vCPU-hours."]}}